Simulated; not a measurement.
{"formula": "ZnSnN2", "space_group": "I-42d", "property": "point defect", "of": {"defect": "Ni on Sn's site"}, "method": {"name": "HSE06 supercell at one k-point, with the atoms held where r²SCAN left them after a search in PBEsol, and corrected for its size", "program": "VASP 6.6.1, with our DFT code for the band gap and the permittivities, and pydefect 0.10.1 for the correction", "known_error": "Twelve levels of V to Ni in five semiconductors, none an oxide or halide, lay 0.2 eV too near the valence band on average and up to 0.75."}, "notes": ["Charges from +2 to −4 were calculated, in a supercell of 64 atoms whose images lie 9.5 Å apart. There, at one mean-value k-point, away from Γ, VASP relaxed 33 defect structures with PBEsol, and then, with r²SCAN, the best at each charge that the defect held. A relaxation stops, often at its first step in the second functional, once it is predicted to gain under 4 meV more in the first or 8 meV in the second, and that gain is counted. One that runs out of steps may have up to 50 meV left. The size correction (after Kumagai and Oba) uses a static permittivity of 12.5 to 12.8 by axis, from our DFT code's perturbation theory with r²SCAN. That functional gives this crystal a direct gap of only 0.39 eV, so the permittivity is a rough one, from a coarse k-mesh that avoids the points of high symmetry.", "Where Ni has a partly filled d or f shell, its levels are less sure, since its structures and spins come from semilocal functionals, and a hybrid too can misplace such a shell.", "Only the nearest neighbours are listed, so longer bonds may be left out."], "caution": "Some of these results are doubtful; see the notes after them.", "values": {"host_band_gap_eV": 1.17, "stable_charges": null, "transition_levels": [{"charges": "+1/0", "above_valence_band_eV": null, "below_conduction_band_eV": null}, {"charges": "0/-1", "above_valence_band_eV": 0.45, "below_conduction_band_eV": 0.73}]}, "structure": {"cell": {"a": 4.745, "c": 9.575}, "sites": [["Zn", "4a", 0, 0, 0], ["Sn", "4b", 0, 0, 0.5], ["N", "8d", 0.2468, 0.25, 0.125]], "relaxed_in": "r²SCAN", "starting_structure": "a calculated one from the Open Quantum Materials Database"}, "ground_state": {"method": "r²SCAN", "program": "our DFT code", "energy_above_hull_meV_per_atom": 8, "magnetic_order": "none"}, "notes_on_the_results": {"notes": ["VASP then ran HSE06 on five of the defect's structures and on the perfect cell, with the atoms held. Those are the states that were stable in r²SCAN or might become so, with any other spin that lay lowest in PBEsol but that neither of the two could hold, and the hybrid hasn't tested any other charge. The valence-band top is the perfect cell's highest level, moved by r²SCAN's step from its k-point to the true top, and the gap of 1.2 eV is HSE06's by our DFT code. These values leave out spin–orbit coupling, which hardly changes the ground state's gap.", "A carrier is widely spread in the hybrid. In so small a cell its exchange with itself and the size correction then make its level too deep, so that isn't settled.", "As the Fermi level rises through the gap, the defect's charge seems to go from +1 to 0, then −1. (+1/0) isn't settled, and came out 0.10 eV above the valence-band top and 1.07 eV below the conduction-band bottom. (0/−1) lies 0.45 eV above the valence-band top and 0.73 eV below the conduction-band bottom.", "Counting from the valence-band top, the study from r²SCAN's energies, in the same gap, has (+2/+1) at 0.24 eV; (+1/0) at 0.66 eV; (0/−1) at 0.95 eV.", "At a charge of −1, with three unpaired electrons and 69% of the atoms' spin on one Ni, it has 4 N at 1.95 Å, where Sn had 4 N at 2.07 Å. At a charge of 0, with two unpaired electrons and 71% of the atoms' spin on one Ni, it has 4 N at 1.92 Å, where Sn had 4 N at 2.07 Å. At a charge of +1, with one unpaired electron and 63% of the atoms' spin on one Ni, it has 4 N at 1.88 Å, where Sn had 4 N at 2.07 Å.", "In HSE06 some of the charge is in a band at a charge of −4, so that state is left out.", "At a charge of +1 a carrier has a wide orbital, which in so small a cell gains up to 0.15 eV too much by exchange with itself, so it may be bound that much less.", "The remaining notes are on the crystal's structure and ground state.", "The crystal lies 8 meV per atom above another structure of this formula, one from the Materials Project in space group Pna2_1.", "In r²SCAN, a gap as narrow as this crystal's is often half the real one, or less."]}, "run_times": {"this_property": ["Our DFT code, r²SCAN single point (8 atoms, 75 k-points): 5 s on 4 vCPUs (AMD EPYC).", "Our DFT code, HSE06 single point (8 atoms, 147 k-points): 7.5 min on 16 vCPUs (AMD EPYC).", "Our DFT code, r²SCAN single point with band energies (8 atoms, 6×6×6 k-mesh, bands at 4 k-points): 9 s on 4 vCPUs (AMD EPYC).", "Our DFT code, r²SCAN DFPT permittivity and Born charges with their ground state (8 atoms, 75 k-points): 3.1 min on 4 vCPUs (AMD EPYC).", "Our DFT code, r²SCAN DFPT Γ-point phonons with their ground state (8 atoms, 75 k-points): 10 min on 4 vCPUs (AMD EPYC).", "pydefect, finite-size charge corrections, 42 runs: 2 to 3 s each on 4 vCPUs, summing to 98 s.", "Its runs, timed or not, include those on the perfect crystal, and the semilocal search for the defect's structures."]}}